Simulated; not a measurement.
{"formula": "Sr2Ag2TeSF2", "space_group": "P4mm", "property": "elastic stiffness", "method": {"name": "r²SCAN, from the stresses under strains of about 1% with the atoms relaxed, at 0 K", "program": "dft", "known_error": "In our tests of r²SCAN on semiconductors and insulators without moments, the bulk modulus was typically 6% from the measured one (167 crystals), and the shear modulus 4%, mostly too high (57)."}, "notes": ["The constants are the independent ones, in Voigt's notation, with x along a and y in the plane of a and b.", "The first three moduli are a polycrystal's, as Hill's means of Reuss's and Voigt's bounds, and they give the sound speeds and the Debye temperature. The hydrostatic bulk modulus is a single crystal's, in the limit of zero pressure. The minimum conductivity is Cahill's estimate of what vibrations alone would carry in the same solid fully disordered, at high temperature, and isn't the crystal's.", "An elastically stable crystal can still have unstable vibrations.", "The values leave out spin–orbit coupling.", "The remaining notes are on the crystal's structure and ground state.", "r²SCAN puts Cu's and Ag's filled d levels too high, so such a compound's gap is typically 0.6 to 1.1 eV too narrow, and can close.", "With spin–orbit coupling a gap in r²SCAN is usually too narrow, so it needn't be nearer the real one than the gap without."], "values": {"bulk_modulus_GPa": 57.7, "shear_modulus_GPa": 27.4, "young_modulus_GPa": 71.1, "poisson_ratio": 0.29, "elastically_stable": true, "elastic_constants_GPa": {"C11": 109, "C12": 30.3, "C13": 43.7, "C33": 71.9, "C44": 31.1, "C66": 23.1}, "density_g_per_cm3": 5.88, "hydrostatic_bulk_modulus_GPa": 57.2, "bulk_modulus_bounds_GPa": [57.2, 58.3], "shear_modulus_bounds_GPa": [26.4, 28.5], "universal_anisotropy_index": 0.42, "bulk_over_shear_modulus": 2.1, "young_moduli_along_x_y_z_GPa": [82.0, 82.0, 44.4], "linear_compressibilities_along_x_y_z_per_TPa": [4.57, 4.57, 8.36], "longitudinal_sound_speed_km_per_s": 4.0, "transverse_sound_speed_km_per_s": 2.16, "mean_sound_speed_km_per_s": 2.41, "debye_temperature_K": 261, "minimum_lattice_thermal_conductivity_W_per_m_K": 0.61}, "structure": {"cell": {"a": 4.198, "c": 9.432}, "sites": [["Ag", "2c", 0.5, 0, 0], ["Sr", "1a", 0, 0, 0.32], ["Sr", "1b", 0.5, 0.5, 0.6077], ["Te", "1a", 0, 0, 0.7892], ["S", "1b", 0.5, 0.5, 0.181], ["F", "2c", 0.5, 0, 0.4672]], "relaxed_in": "r²SCAN", "starting_structure": "a calculated one from the Open Quantum Materials Database"}, "ground_state": {"method": "r²SCAN", "program": "dft", "energy_above_hull_meV_per_atom": 44, "magnetic_order": "none"}, "run_times": {"this_property": ["r²SCAN relaxation in a fixed cell for the elastic constants, 5 runs (8 atoms, 100 k-points): from 9 s (3 steps) to 36 s (4 steps) on 4 vCPUs, summing to 2.1 min."]}}